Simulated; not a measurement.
{"property": "migration barrier of a dopant or an impurity", "host": "AlAs", "host_structure": "zinc-blende", "guest": "Ga", "defect": "interstitial Ga", "charge": 1, "unpaired_electrons": 0, "choice_of_charge": "A rough first look in r²SCAN tried the charges +3 and +1. This one was taken as the lowest of those over part of the gap. It needn't be the stable one at a given Fermi level.", "definition": "The highest point of the lowest path that was found on which the guest can travel without end in at least one direction, counted from the defect's lowest form (a form is a relaxed local minimum), at a fixed charge and spin. As for diffusion in equilibrium, the path needn't pass through that form, though a guest that starts there has to get out of it first. The guest may take a host atom's site while that atom stays beside it (within 3.3 Å for the lowest form, unless the path has a lower one, and about 4.7 Å on the way, or 0.3 Å more in the larger cell). It leaves out the energy to form the defect, and any trapping at others.", "method": "Plane-wave PAW DFT in our DFT code, on the host's r²SCAN lattice, with the supercell fixed and all atoms free. Forms were relaxed from many starts and joined by climbing-image elastic bands, in r²SCAN at 420 eV, in 64 sites with 2×2×2 k-points. The search then went on from its low forms and hops in 216 sites with one mean-value k-point. In all it took 66 relaxations and 54 bands in r²SCAN. r²SCAN's barrier is from single points on the deciding structures, at 520 eV with 2×2×2 k-points. HSE06's adds to each of those the change from r²SCAN to HSE06 in the 64-site cell, where both relaxed the forms and the bands. HSE06 had no search of its own. The barrier has no spin polarisation. Single points at 420 eV, with the searches' k-points, then tested the lowest form and the highest saddle against r²SCAN's triplet and, if that lay under 2.5 eV above, against a start with opposite spins. Warnings about magnetism can come from those. A charged cell has a uniform background, and no correction, which would nearly cancel in a barrier. There is no zero-point, thermal, spin–orbit or added dispersion term.", "known_errors": "Against measured barriers of interstitials, r²SCAN missed 13 in covalent semiconductors, mostly silicon, by 0.11 eV on average (at worst 0.75 too low); 5 of H, Li and He in TiO₂, SnO₂ and In₂O₃ by 0.42 eV on average (at worst 1.15 too low); and 10 loosely measured ones, most in nitrides, by 0.43 eV on average (at worst 1.15 too low). HSE06 did about as well. None was of a halogen or in HfO₂, ZrO₂ or Al₂O₃, and a measured barrier can include trapping or be along a harder direction. The search can miss a lower form or path. A second one, with other random starts and twice the effort, moved 3 of 97 barriers by over 0.1 eV. VASP, on the same structures, came within 0.02 eV of 18 r²SCAN barriers of closed-shell defects in hosts with a gap, on average, and 0.11 at worst.", "migration_barrier_eV": {"r2SCAN": 1.38, "HSE06": 1.36}, "r2SCAN_barrier_is_for_travel": "in all three dimensions", "directions": {"about": "These are r²SCAN's as relaxed, and those by extent count from form A. Directions and planes are in the conventional cell, and stand for their equivalents, which together may span more dimensions than one path does. All but the lowest had a lighter search, and so are upper bounds.", "r2SCAN_barriers_by_extent_of_travel_eV": {"in all three dimensions": 1.35}}, "path": {"about": "Structures and energies here are r²SCAN's as relaxed, before the final single points, and energies count from form A. A letter stands for all of a form's copies by symmetry, and a hop may be taken either way. Up to five of the lowest forms are listed, with those on the path. Other atoms than those named may lie well off their sites.", "forms": {"A": {"r2SCAN_energy_eV": 0.0, "is": "Ga between the sites. Nearest to the guest are 4 Al at 2.62 Å and 6 As at 2.88 to 2.89 Å."}, "B": {"r2SCAN_energy_eV": 0.68, "is": "Ga between the sites. Nearest to the guest are 4 As at 2.59 to 2.60 Å and 6 Al at 2.92 to 2.93 Å."}, "C": {"r2SCAN_energy_eV": 0.87, "is": "Ga 0.3 Å from a site of Al, with a displaced Al atom 2.6 Å from it. Nearest to the guest are 1 As at 2.37 Å, 1 Al at 2.58 Å and 3 As at 2.58 to 2.59 Å."}, "D": {"r2SCAN_energy_eV": 1.26, "is": "Ga between the sites, with a displaced As atom 2.2 Å from it. Nearest to the guest are 1 As at 2.25 Å and 1 Al at 2.32 Å."}}, "hops": [{"hop": 1, "between": ["A", "D"], "largest_moves": "Ga by 2.4 Å and As by 1.2 Å", "r2SCAN_energies_along_it_eV": [0.0, 0.18, 0.73, 1.17, 1.35, 1.3, 1.25], "is_the_highest": true}], "a_sequence_of_hops_that_repeats": [1, 1], "at_the_highest_saddle": "Nearest to the guest are 1 As at 2.31 Å, 1 Al at 2.38 Å and 1 Al at 2.71 Å."}, "r2SCAN_as_relaxed_by_sites_in_the_supercell_eV": {"64": 1.44, "216": 1.35, "64, for the larger cell's form and saddle": 1.49}, "structures": {"about": "The cells are the host's r²SCAN ones. The atoms are those within 4.5 Å of the guest, in Å from it, as r²SCAN relaxed them. The saddle needn't lie beside the lowest form.", "space_group": "F-43m (216)", "conventional_cell_ang": [[5.678, 0.0, 0.0], [0.0, 5.678, 0.0], [0.0, 0.0, 5.678]], "supercell_ang": [[0.0, 0.0, 17.034], [17.034, 0.0, 0.0], [0.0, 17.034, 0.0]], "lowest_form": ["Ga 0.00 0.00 0.00", "Al 1.51 -1.51 1.51", "Al -1.51 -1.51 -1.51", "Al -1.51 1.51 1.51", "Al 1.52 1.51 -1.51", "As 0.00 2.88 0.00", "As 0.00 0.00 2.88", "As -2.88 0.00 0.00", "As 0.00 -2.88 0.00", "As 0.00 0.00 -2.88", "As 2.89 0.00 0.00"], "highest_saddle": ["Ga 0.00 0.00 0.00", "As -0.83 -0.83 -1.98", "Al 1.62 1.62 0.66", "Al -1.92 -1.92 0.01", "As -0.23 2.83 1.68", "As 2.83 -0.23 1.68", "As -0.22 -3.01 1.45", "As -3.01 -0.22 1.45", "Al -1.62 1.22 2.94", "Al 1.22 -1.62 2.94", "Al -1.80 1.21 -2.91", "Al 1.21 -1.80 -2.91", "As 2.62 2.62 -1.32", "As -3.04 2.62 -1.33", "As 2.62 -3.04 -1.33", "As -0.21 -0.21 4.34", "Al -1.63 4.08 0.08", "Al 4.08 -1.63 0.08"]}, "warnings_in_any_run_including_those_set_aside": {"cutoff_below_recommended": "The cutoff of 420 eV is below the recommended 500 eV.", "neb_end_point": "The first end point is at least 1.369 eV higher than another geometry on the same side of the energy maximum, so the barrier from this end point is underestimated.", "lost_moment": "An atom or the cell lost its initial magnetic moment."}, "run_times": ["a first look at one charge, with several r²SCAN relaxations side by side, in our DFT code (65 atoms): 415 s on 16 vCPUs (AMD EPYC).", "a stretch of the search, which is many r²SCAN relaxations and elastic bands, in our DFT code, 4 runs (65 to 217 atoms): 226 to 6,373 s each on 16 vCPUs (AMD EPYC).", "r²SCAN single point, in our DFT code, 2 runs (65 atoms): 46 to 79 s each on 16 vCPUs (AMD EPYC).", "r²SCAN single point, at the higher cutoff and on the finer mesh, in our DFT code, 4 runs (217 atoms): 297 to 367 s each on 16 vCPUs (AMD EPYC).", "relaxations in r²SCAN and then in HSE06, in our DFT code (65 atoms): 189 s on 16 vCPUs (AMD EPYC).", "elastic bands in r²SCAN and then in HSE06, with their ends' relaxations, in our DFT code, 3 runs (65 atoms): 755 to 1,546 s each on 16 vCPUs (AMD EPYC).", "HSE06 single point, in our DFT code (65 atoms): 146 s on 16 vCPUs (AMD EPYC).", "r²SCAN single points that test a closed shell against spin-polarised states, in our DFT code (217 atoms): 864 s on 16 vCPUs (AMD EPYC).", "r²SCAN and HSE06 single points that test a closed shell against spin-polarised states, in our DFT code, 2 runs (65 atoms): 991 to 1,208 s each on 16 vCPUs (AMD EPYC)."]}